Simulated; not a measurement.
{"formula": "YGa2", "space_group": "P6/mmm", "property": "relaxed structure and formation energy", "method": {"name": "r²SCAN", "program": "dft", "known_error": "On alloys and other crystals with few anions or none in our tests, it missed measured formation enthalpies by 0.05 eV per atom and volumes by 1.5% on average."}, "notes": ["A learned potential took the relaxation's first steps, and DFT finished it. No distortion of lower symmetry was looked for, except any that an order of spins or orbitals brings, so the crystal may be unstable against one.", "The hull is built from a list of measured and predicted phases of these elements, in the same method. Most of those were relaxed by a learned potential and then loosely by DFT, which in a few left the potential's cell as it was.", "In our tests the cohesive energies of 22 transition metals missed by 0.4 eV per atom on average, and a compound carries its elements' errors in proportion.", "The states at the Fermi level are averaged over about 0.1 eV."], "values": {"formation_energy_eV_per_atom": -0.773, "energy_above_hull_meV_per_atom": 0, "cohesive_energy_eV_per_atom": 4.04, "band_gap_eV": 0.0, "states_at_fermi_level_per_eV_per_atom": 0.36, "unenhanced_sommerfeld_coefficient_mJ_per_K2_per_mol_of_atoms": 0.84, "density_g_per_cm3": 6.07, "volume_Å3_per_atom": 20.82, "magnetic_order": "none", "dimensions_of_bonding": 3, "is_polar": false, "nearest_neighbours_Å": {"Ga–Ga": 2.41, "Y–Ga": 3.18}, "neighbours": {"Y": "12 Ga at 3.18 Å", "Ga": "3 Ga at 2.41 Å and 6 Y at 3.18 Å"}, "lowest_mixture_of_other_formulas": [{"formula": "Y2Ga5", "space_group": "C2/m", "share_of_atoms": 0.583, "formation_energy_eV_per_atom": -0.669, "structure_is_by_analogy": true}, {"formula": "Y2Ga3", "space_group": "Cmcm", "share_of_atoms": 0.417, "formation_energy_eV_per_atom": -0.769, "structure_is_from": "Alexandria"}], "energy_above_that_mixture_meV_per_atom": -63}, "measured": ["Measured at an unlisted temperature: a = 4.217 Å and c = 4.111 Å (Yatsenko et al., Journal of the Less-Common Metals 64, 185, 1979; COD 1523117). The relaxed volume is 1.4% smaller.", "The measured enthalpy of formation is −0.706 ± 0.024 eV per atom, by direct synthesis calorimetry, taken here to be of the form with space group P6/mmm (Meschel and Kleppa, Journal of Alloys and Compounds, 2000).", "The measured melting point is 1623 K (quoted by Semen’ko et al., Metallofizika i Noveishie Tekhnologii, 2017).", "A measured enthalpy of formation is usually for about 298 K, and from the elements in their standard states. It includes zero-point motion and the heat that the compound and its elements take up from 0 K, which a calculated formation energy leaves out.", "Measured: band gap 0 eV (C32, a metal, no gap).", "Measured: formation enthalpy -204.3 kJ/mol (powder, high-temperature direct synthesis calorimetry).", "Measured: formation enthalpy -204.3 kJ/mol, or -0.7058 eV/atom (powder, high-temperature direct synthesis calorimetry).", "Measured: formation enthalpy -204 kJ/mol (give or take 0.024, by direct synthesis calorimetry).", "Measured: volume 21.10 Å³/atom (diffraction)."], "structure": {"cell": {"a": 4.176, "c": 4.135}, "sites": [["Y", "1a", 0, 0, 0], ["Ga", "2d", "1/3", "2/3", 0.5]], "relaxed_in": "r²SCAN", "before_relaxation": {"source": "a measured one from the Crystallography Open Database", "space_group": "P6/mmm", "cell": {"a": 4.217, "c": 4.111}, "sites": [["Y", "1a", 0, 0, 0], ["Ga", "2d", "1/3", "2/3", 0.5]]}}, "notes_on_the_results": {"notes": ["The formation energy is relative to hcp Y (ferromagnetic in r²SCAN, unlike the real metal; the moments lower it by about 40 meV per atom) and α-Ga.", "Learned potentials relaxed some other structures of this formula and put them higher, and DFT didn't calculate them, so one may still be lower. The nearest are in space groups Imma and Fd-3m, and are estimated to lie about 55 and 150 meV per atom higher.", "The relaxed crystal is itself among the listed phases, one from the Materials Project, and the Materials Project or the COD lists a sample in its space group.", "No lower state came from starting with parallel spins."]}, "run_times": {"relaxation_and_ground_state": ["r²SCAN single point, 4 runs (3 atoms): from 3 s (9×9×9 k-mesh, light settings) to 6 s (9×9×9 k-mesh, spin-polarised, light settings) on 4 vCPUs, summing to 16 s.", "r²SCAN relaxation (3 atoms, 9×9×9 k-mesh, 4 steps): 10 s on 4 vCPUs (AMD EPYC).", "r²SCAN relaxation (3 atoms, 16×16×16 k-mesh, 5 steps): 16 s on 16 vCPUs (Intel Xeon).", "r²SCAN single point with band energies (3 atoms, 10×10×10 k-mesh, bands at 278 k-points): 5 s on 4 vCPUs (AMD EPYC).", "Together these used 6.3 vCPU-minutes."]}}